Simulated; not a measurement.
{"material": "amorphous Al₇₄Zr₁₄Hf₁₂ oxynitride with 50% N", "family": "amorphous high-κ oxides", "design": {"base": "Al", "second": "Zr", "second_percent": 14, "third": "Hf", "third_percent": 12, "fourth": null, "fourth_percent": 0, "nitrogen": 50}, "nominal_atomic_percent": {"Al": 32.12, "Hf": 5.21, "N": 28.3, "O": 28.3, "Zr": 6.08}, "method": "One cell of this glass, which learned potentials quenched from the melt and DFT then relaxed. One cell's values scatter about the glass's. Springs kept the hot anions from pairing. So fast a quench leaves more disorder than a real glass has, and the composition may really crystallise or unmix. VASP then calculated the cells in r²SCAN+rVV10 at one k-point, without spin. A cell counts as relaxed if no force is over 0.15 eV/Å. A learned potential proposes how the ions follow a strain or a field, and directions in which it slides are pinned. That can leave one cell's modulus a fifth too high. The moduli are Voigt's averages, an upper bound. Neighbours are counted within 1.32 times the cation's usual distance to its three nearest anions, and their means are over the cations. The mean bond length averages each kind of bond's median. The formation energy is from the elements' crystals and molecules, whose runs had their own cutoff and k-meshes, with no correction. The electrons' responses are plain r²SCAN's. The spectrum is of independent electrons on a finer mesh, with the empty bands raised by HSE06's shift. Tauc's line is fitted where α is 30,000 to 200,000 per cm, and no gap is given where it ends well below the cells' lowest transitions. The index is at 633 nm, from ε∞ in a finite field, with that spectrum's dispersion.", "check_against_measurements": {"summary": "Against measurements on dense films and bulk glasses of oxides and oxynitrides, this method's mean error, and its root-mean-square error in a change, were: density 1% low and 5% (45 cases); Young's modulus 18% low and 21% (29 cases); index 1% high and 3% (34 cases); dielectric constant κ 3% low and 37% (76 cases); Tauc gap 13% low and 23% (31 cases, and 1 with no value). Over amorphous materials of all sorts, they were 1% high and 2% for 50 bond lengths, and 1% high and 13% for 53 coordination numbers. No formation energy or thermal conductivity was compared.", "properties": {"density": {"bar": "met", "least_change_taken_as_resolved": "12%"}, "Young's modulus": {"bar": "missed, with an error in a change of 21% (23% among films), against a bar of 11% and 64% for predicting no change", "least_change_taken_as_resolved": "26%"}, "refractive index": {"bar": "missed, with an error in a change of 4.1% among films, against a bar of 3.5% and 19% for predicting no change", "least_change_taken_as_resolved": "7%"}, "dielectric constant κ": {"bar": "missed, with an error in a change of 37% (45% among films), against a bar of 15% and 90% for predicting no change", "least_change_taken_as_resolved": "57%"}, "Tauc gap": {"bar": "missed, with an error in a change of 23%, against a bar of 9% and 39% for predicting no change", "least_change_taken_as_resolved": "26%"}, "mean bond length": {"bar": "missed, with an error in a change of 2.7% among films, against a bar of 2% and 22% for predicting no change", "least_change_taken_as_resolved": "4%"}, "mean coordination number": {"bar": "missed, with an error in a change of 13% (15% among films), against a bar of 10% and 69% for predicting no change", "least_change_taken_as_resolved": "17%"}}}, "atoms_in_the_cell": {"Al": 32, "Hf": 5, "N": 28, "O": 28, "Zr": 6}, "density_g_per_cm3": 4.604, "youngs_modulus_gpa": 192.008, "mean_coordination": 4.674, "mean_bond_length_angstrom": 1.95, "formation_energy_ev_per_atom": -2.343, "static_dielectric_constant": 14.487, "refractive_index": 2.101, "tauc_gap_ev": 3.827, "bulk_modulus_gpa": 144.697, "shear_modulus_gpa": 75.071, "electronic_dielectric_constant": 4.239, "hse06_gap_between_levels_at_gamma_ev": 4.062, "failures": [], "structure_from_the_learned_potential": {"cubic_cell_side_angstrom": 10.437, "positions_angstrom": {"Al": [[5.219, 1.865, 6.658], [2.727, 6.758, 9.89], [4.963, 7.069, 8.353], [6.564, 0.677, 0.884], [4.413, 3.28, 1.72], [2.632, 0.284, 4.858], [0.303, 2.003, 3.421], [10.001, 0.585, 0.889], [1.198, 3.21, 0.686], [6.135, 1.898, 3.721], [7.852, 7.625, 8.93], [5.468, 8.131, 0.375], [8.874, 7.415, 1.517], [1.25, 8.252, 5.136], [4.386, 4.697, 7.113], [3.641, 1.128, 0.511], [6.548, 5.477, 0.665], [8.05, 4.439, 8.19], [5.43, 2.565, 9.235], [8.107, 3.05, 10.422], [8.299, 10.174, 3.373], [7.617, 0.356, 8.83], [4.957, 9.918, 8.811], [1.158, 6.307, 2.595], [2.193, 5.441, 4.894], [10.074, 2.133, 8.738], [5.125, 9.531, 3.039], [3.17, 2.75, 4.763], [7.099, 7.293, 3.563], [1.909, 6.751, 7.437], [0.329, 8.734, 9.83], [4.314, 6.246, 2.577]], "Hf": [[6.702, 9.775, 6.174], [6.541, 4.846, 5.068], [2.055, 3.906, 8.021], [8.358, 2.032, 5.777], [2.061, 0.429, 7.74]], "N": [[1.483, 9.908, 5.997], [9.172, 7.84, 10.218], [6.573, 0.401, 2.704], [2.94, 4.158, 5.936], [1.182, 2.177, 7.731], [8.819, 1.348, 7.64], [0.848, 9.642, 0.887], [8.648, 6.161, 8.079], [7.92, 9.164, 7.832], [6.282, 6.779, 9.712], [8.233, 1.171, 0.093], [6.169, 9.708, 10.206], [10.146, 7.808, 6.024], [6.239, 8.686, 4.516], [10.025, 5.953, 1.681], [8.172, 5.933, 4.402], [6.376, 1.261, 5.423], [5.284, 2.082, 0.563], [3.415, 5.902, 8.312], [9.379, 3.77, 9.308], [5.877, 1.066, 8.183], [1.207, 7.331, 9.035], [8.666, 10.421, 5.169], [5.356, 6.145, 4.085], [5.01, 8.75, 7.279], [1.963, 1.678, 3.945], [2.535, 7.077, 5.731], [4.661, 7.99, 2.022]], "O": [[3.614, 1.348, 6.042], [8.105, 4.063, 6.476], [2.842, 2.667, 1.063], [3.658, 9.44, 4.183], [7.211, 6.681, 1.825], [4.923, 4.972, 1.393], [0.218, 3.29, 2.14], [0.773, 5.315, 7.298], [7.734, 4.191, 1.265], [5.517, 6.097, 6.774], [2.281, 6.913, 1.169], [4.557, 2.791, 3.47], [8.473, 8.502, 2.853], [5.523, 3.566, 6.346], [9.648, 0.759, 2.634], [3.416, 0.374, 9.325], [7.177, 3.356, 3.826], [0.469, 1.788, 10.359], [2.751, 5.507, 3.174], [3.977, 8.073, 9.724], [0.439, 10.012, 8.573], [4.05, 3.271, 8.361], [6.748, 3.773, 9.278], [0.485, 5.462, 4.307], [3.783, 0.018, 1.829], [1.504, 4.548, 9.985], [9.657, 2.923, 4.466], [1.289, 7.991, 3.37]], "Zr": [[4.599, 7.644, 5.464], [9.728, 9.688, 6.763], [2.429, 8.904, 1.918], [9.53, 5.96, 6.051], [10.149, 5.867, 9.637], [9.088, 4.535, 2.987]]}}, "structure_relaxed_by_dft": {"cubic_cell_side_angstrom": 10.427, "positions_angstrom": {"Al": [[5.203, 1.85, 6.66], [2.742, 6.762, 9.871], [4.97, 7.054, 8.332], [6.566, 0.673, 0.884], [4.411, 3.278, 1.715], [2.625, 0.26, 4.874], [0.306, 2.007, 3.426], [9.996, 0.596, 0.877], [1.207, 3.212, 0.69], [6.127, 1.892, 3.718], [7.854, 7.629, 8.919], [5.482, 8.116, 0.378], [8.871, 7.415, 1.52], [1.218, 8.231, 5.125], [4.374, 4.686, 7.104], [3.634, 1.12, 0.527], [6.545, 5.471, 0.664], [8.04, 4.447, 8.187], [5.418, 2.559, 9.229], [8.109, 3.053, 10.411], [8.309, 10.171, 3.37], [7.599, 0.354, 8.819], [4.94, 9.887, 8.817], [1.162, 6.299, 2.575], [2.177, 5.425, 4.883], [10.059, 2.139, 8.719], [5.132, 9.523, 3.035], [3.164, 2.733, 4.759], [7.083, 7.281, 3.556], [1.916, 6.746, 7.434], [0.336, 8.741, 9.814], [4.305, 6.234, 2.564]], "Hf": [[6.687, 9.764, 6.169], [6.518, 4.842, 5.075], [2.043, 3.9, 8.009], [8.337, 2.043, 5.767], [2.066, 0.437, 7.738]], "N": [[1.489, 9.861, 6.016], [9.171, 7.85, 10.213], [6.582, 0.397, 2.704], [2.933, 4.149, 5.929], [1.169, 2.176, 7.701], [8.793, 1.359, 7.628], [0.869, 9.649, 0.879], [8.644, 6.166, 8.074], [7.912, 9.159, 7.825], [6.286, 6.759, 9.699], [8.233, 1.173, 0.088], [6.173, 9.696, 10.197], [10.096, 7.813, 5.998], [6.236, 8.678, 4.515], [10.019, 5.948, 1.655], [8.156, 5.926, 4.392], [6.352, 1.246, 5.418], [5.283, 2.07, 0.569], [3.42, 5.897, 8.301], [9.377, 3.783, 9.292], [5.856, 1.05, 8.184], [1.219, 7.342, 9.023], [8.663, 0.017, 5.16], [5.345, 6.148, 4.077], [5.0, 8.731, 7.267], [1.961, 1.647, 3.951], [2.512, 7.059, 5.719], [4.657, 7.982, 2.018]], "O": [[3.591, 1.334, 6.059], [8.082, 4.073, 6.476], [2.844, 2.664, 1.061], [3.664, 9.418, 4.19], [7.208, 6.681, 1.815], [4.921, 4.965, 1.382], [0.233, 3.294, 2.145], [0.768, 5.323, 7.302], [7.728, 4.187, 1.267], [5.517, 6.076, 6.758], [2.295, 6.907, 1.158], [4.551, 2.789, 3.468], [8.466, 8.495, 2.859], [5.506, 3.547, 6.342], [9.644, 0.772, 2.622], [3.401, 0.362, 9.335], [7.178, 3.338, 3.85], [0.465, 1.805, 10.345], [2.746, 5.498, 3.169], [4.002, 8.068, 9.702], [0.435, 10.029, 8.569], [4.035, 3.269, 8.365], [6.747, 3.753, 9.268], [0.477, 5.455, 4.282], [3.798, 0.017, 1.845], [1.508, 4.543, 9.976], [9.66, 2.93, 4.474], [1.286, 7.978, 3.361]], "Zr": [[4.574, 7.64, 5.445], [9.713, 9.69, 6.756], [2.436, 8.898, 1.918], [9.516, 5.955, 6.051], [10.15, 5.87, 9.631], [9.086, 4.536, 2.998]]}}, "run_times": ["melt and quench on the learned potential PET-MAD-S 1.6 (with VASP's single points, to correct its pressure), 6 runs (97 to 99 atoms): 4,768 to 5,236 s each on 4 vCPUs (AMD EPYC).", "r²SCAN+rVV10 relaxation in VASP, 6 runs (97 to 99 atoms): 202 to 486 s each on 16 vCPUs (AMD EPYC, Intel Xeon).", "r²SCAN response to a field in VASP, 4 runs (99 atoms): 1,154 to 1,724 s each on 16 vCPUs (AMD EPYC).", "r²SCAN+rVV10 force constants in VASP, 4 runs (99 atoms): 401 to 643 s each on 16 vCPUs (AMD EPYC, Intel Xeon).", "r²SCAN+rVV10 elastic constants in VASP, 6 runs (97 to 99 atoms): 644 to 1,126 s each on 16 vCPUs (AMD EPYC, Intel Xeon).", "HSE06 levels in VASP, 4 runs (99 atoms): 113 to 175 s each on 16 vCPUs (AMD EPYC, Intel Xeon).", "r²SCAN optical spectrum in VASP, 4 runs (99 atoms): 513 to 657 s each on 16 vCPUs (AMD EPYC)."]}